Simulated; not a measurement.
{"formula": "TiMnRhGe", "space_group": "F-43m", "property": "band gap under pressure", "method": {"name": "r²SCAN, from cells of slightly less and more volume with the shape and atoms relaxed, at 0 K", "program": "dft", "known_error": "In our tests of r²SCAN on nine mostly stiff crystals without moments, the gap's dE/d ln V was on average 1.0 eV from the measured one and its dE/dP 7 meV per GPa, though a soft crystal's error per GPa can be many times that."}, "notes": ["The remaining notes are on the crystal's structure and ground state.", "In an intermetallic compound, boride, carbide or silicide of a transition metal, the gap in r²SCAN can be too wide as well as too narrow."], "caution": "Some of these results are doubtful; see the notes after them.", "values": {"gap_slope_with_pressure_meV_per_GPa": 6.0, "gap_slope_with_log_volume_eV": -1.33, "least_direct_gap_slope_with_log_volume_eV": -0.62, "hydrostatic_bulk_modulus_GPa": 223}, "structure": {"cell": {"a": 5.942}, "sites": [["Ti", "4a", 0, 0, 0], ["Mn", "4c", 0.25, 0.25, 0.25], ["Rh", "4d", 0.75, 0.75, 0.75], ["Ge", "4b", 0.5, 0.5, 0.5]], "relaxed_in": "r²SCAN", "starting_structure": "a calculated one from the Open Quantum Materials Database"}, "ground_state": {"method": "r²SCAN", "program": "dft", "energy_above_hull_meV_per_atom": 134, "band_gap_eV": 0.4, "magnetic_order": "none"}, "notes_on_the_results": {"notes": ["With 2% less and more volume (steps of 0.02 in ln V), and the shape and atoms relaxed, the pressure changes by +4.66 and −4.25 GPa, which is a bulk modulus of 223 GPa.", "The r²SCAN gap changes by +27 meV when squeezed and by −26 meV when stretched, so dE/d ln V is −1.33 eV and dE/dP is 6.0 meV per GPa.", "The least direct gap changes by +13 meV when squeezed and by −12 meV when stretched, so its dE/d ln V is −0.62 eV and its dE/dP is 2.8 meV per GPa.", "A slope of under 1 eV in the volume is within the method's error, so even its sign is unsure."]}, "run_times": {"this_property": ["r²SCAN relaxation in a fixed cell, 3 runs (4 atoms, 9×9×9 k-mesh, 1 step): 7 to 8 s each on 4 vCPUs (AMD EPYC), summing to 23 s.", "r²SCAN single point with band energies, 3 runs (4 atoms, 432 k-points, bands at 33 k-points): 5 s each on 4 vCPUs (AMD EPYC), summing to 15 s.", "Together these used 2.5 vCPU-minutes."]}}